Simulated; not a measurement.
{"formula": "CuGaCr4Te8", "space_group": "F-43m", "property": "band gap", "method": {"name": "HSE06, without phonons or spin–orbit coupling", "program": "dft", "known_error": "In our tests HSE06 left no gap in two magnets that are measured to have one of about 1 eV or more."}, "notes": ["The calculation keeps the crystal's symmetry, so it could miss a gap that needs orbitals or charges to order, or atoms to pair.", "The remaining notes are on the crystal's structure and ground state.", "r²SCAN+rVV10 can give a metal moments that are too large, or that the real one lacks, and can choose the wrong order."], "caution": "The crystal's structure or ground state is in some doubt; see the notes after the results.", "values": {"band_gap_eV": 0.0}, "structure": {"cell": {"a": 11.297}, "sites": [["Cu", "4a", 0, 0, 0], ["Ga", "4c", 0.25, 0.25, 0.25], ["Cr", "16e", 0.6287, 0.6287, 0.6287], ["Te", "16e", 0.3849, 0.3849, 0.3849], ["Te", "16e", 0.8681, 0.8681, 0.8681]], "relaxed_in": "r²SCAN+rVV10", "starting_structure": "a calculated one, made by putting other elements into a structure from the Materials Project or the Crystallography Open Database and relaxing it with the learned potential PET-OMat"}, "ground_state": {"method": "r²SCAN+rVV10", "program": "dft", "energy_above_hull_meV_per_atom": 0, "band_gap_eV": 0.0, "band_gap_with_spin_orbit_eV": 0.0, "magnetic_order": "ferromagnetic", "kind_of_order_is_decided_in_this_method": false}, "notes_on_the_results": {"notes": ["The valence and conduction bands overlap, by at least 0.19 eV.", "It isn't counted as a half-metal in HSE06: the majority spin has a gap of 0.27 eV, but the Fermi level lies at or beyond its lower edge.", "The remaining notes are on the crystal's structure and ground state.", "The magnetic order is undecided, since the lowest states are too close to rank with confidence.", "Spin–orbit coupling takes the ground state's density of states at the Fermi level from 0.08 to 0.11 per eV per atom."]}, "run_times": {"this_property": ["HSE06 single point with band energies (14 atoms, 4×4×4 k-mesh, bands at 5 k-points, spin-polarised): 2.5 min on 16 vCPUs (AMD EPYC).", "HSE06 single point with band energies (14 atoms, 4×4×4 k-mesh, bands at 5 k-points, spin-polarised): 87 s on 32 vCPUs (AMD EPYC).", "PBEsol+U single point, 6 runs (14 atoms, 2×2×2 k-mesh, spin-polarised): 9 to 18 s each on 4 vCPUs (AMD EPYC), summing to 86 s.", "PBEsol+U search for the lowest filling of the orbitals (14 atoms, 2×2×2 k-mesh, spin-polarised, light settings): 3.7 min on 4 vCPUs (AMD EPYC).", "Together these used 1.8 vCPU-hours."]}}